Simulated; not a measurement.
{"formula": "ScTi", "space_group": "Amm2", "property": "relaxed structure and formation energy", "method": {"name": "r²SCAN", "program": "dft", "known_error": "On alloys and other crystals with few anions or none in our tests, it missed measured formation enthalpies by 0.05 eV per atom and volumes by 1.5% on average. Its competing phases and elements may have used any of our builds. Put on one zero, their energies agreed within 0.13 meV per atom in nine of ten, but about one magnetic run in fifty ended in another state."}, "notes": ["A learned potential took the relaxation's first steps, and DFT finished it. No distortion of lower symmetry was looked for, except any that an order of spins or orbitals brings, so the crystal may be unstable against one.", "The hull is built from a list of measured and predicted phases of these elements, in the same method. Most of those were relaxed by a learned potential and then loosely by DFT, which in a few left the potential's cell as it was.", "In our tests the cohesive energies of 22 transition metals missed by 0.4 eV per atom on average, and a compound carries its elements' errors in proportion.", "The states at the Fermi level are averaged over about 0.1 eV.", "A label such as Sc1 counts that element's sites, in the structure's order.", "The formation energy is relative to hcp Sc (ferromagnetic in r²SCAN, unlike the real metal; the moments lower that metal by about 40 meV per Sc atom) and ω-Ti (lower in r²SCAN than its usual form).", "r²SCAN can give a metal moments that are too large, or that the real one lacks, and can choose the wrong order."], "caution": "Some of these results are doubtful; see the notes after them.", "structure": {"cell": {"a": 4.883, "b": 15.685, "c": 5.465}, "sites": [["Sc", "2a", 0, 0, 0], ["Sc", "4d", 0, 0.1966, 0.037], ["Sc", "4e", 0.5, 0.1898, 0.6772], ["Ti", "2b", 0.5, 0, 0.6722], ["Ti", "4d", 0, 0.0911, 0.5058], ["Ti", "4e", 0.5, 0.0926, 0.2032]], "relaxed_in": "r²SCAN", "before_relaxation": {"source": "a calculated one from the Open Quantum Materials Database", "space_group": "Amm2", "cell": {"a": 4.805, "b": 15.595, "c": 5.363}, "sites": [["Sc", "2a", 0, 0, 0], ["Sc", "4d", 0, 0.1956, 0.0377], ["Sc", "4e", 0.5, 0.1899, 0.6777], ["Ti", "2b", 0.5, 0, 0.6757], ["Ti", "4d", 0, 0.0908, 0.5066], ["Ti", "4e", 0.5, 0.0923, 0.2094]]}}, "values": {"formation_energy_eV_per_atom": 0.08, "energy_above_hull_meV_per_atom": 80, "cohesive_energy_eV_per_atom": 4.28, "band_gap_eV": 0.0, "states_at_fermi_level_per_eV_per_atom": 1.06, "unenhanced_sommerfeld_coefficient_mJ_per_K2_per_mol_of_atoms": 2.49, "density_g_per_cm3": 3.68, "volume_Å3_per_atom": 20.93, "magnetic_order": "ferrimagnetic", "kind_of_order_is_decided_in_this_method": false, "net_moment_μB_per_formula_unit": 0.01, "dimensions_of_bonding": 3, "is_polar": true, "nearest_neighbours_Å": {"Ti–Ti": 2.86, "Sc–Ti": 2.98}, "neighbours": {"Sc1": "10 Ti at 3.03 to 3.11 Å and 2 Sc at 3.09 Å [anticuboctahedron]", "Sc2": "5 Ti at 3.05 to 3.34 Å and 7 Sc at 3.09 to 3.21 Å [anticuboctahedron]", "Sc3": "6 Ti at 2.98 to 3.42 Å and 6 Sc (2 at 3.12, 2 at 3.14 and 2 at 3.32 Å) [anticuboctahedron]", "Ti1": "8 Ti (2 at 2.95, 4 at 2.97 and 2 at 3.25 Å) and 4 Sc (2 at 2.98 and 2 at 3.03 Å) [anticuboctahedron]", "Ti2": "5 Ti (1 at 2.86, 2 at 2.95 and 2 at 2.97 Å) and 7 Sc at 3.04 to 3.34 Å [anticuboctahedron]", "Ti3": "5 Ti (1 at 2.91, 3 at 2.95 and 1 at 3.25 Å) and 7 Sc at 3.01 to 3.42 Å [anticuboctahedron]"}, "lowest_mixture_of_other_formulas": [{"formula": "Sc", "share_of_atoms": 0.5}, {"formula": "Ti", "share_of_atoms": 0.5}], "energy_above_that_mixture_meV_per_atom": 80}, "notes_on_the_results": {"notes": ["Another order lies about as low in the rougher runs, and the net moment is small, so the kind of order isn't decided.", "Another structure of this formula, one from OQMD in space group Pbcm, lies 25 meV per atom below the crystal. That structure has a formation energy of 0.055 eV per atom and 21.2 Å³ per atom, and is listed with 8 atoms in its primitive cell. On its own mesh of k-points, that structure's gap is zero in r²SCAN."]}, "run_times": {"relaxation_and_ground_state": ["The learned potential PET-MAD, first guess at the structure, which DFT may not use (10 atoms): 9 s on 4 vCPUs (AMD EPYC).", "r²SCAN single point (10 atoms, 48 k-points, spin-polarised): 7.8 min on 4 vCPUs (Intel Xeon).", "r²SCAN relaxation, 2 runs (spin-polarised): 73 s (10 atoms, 200 k-points, 5 steps) and 80 s (20 atoms, 100 k-points, 4 steps) on 16 vCPUs (Intel Xeon).", "r²SCAN single point, 7 runs (10 atoms, light settings): from 24 s (224 k-points) to 1.7 min (224 k-points, spin-polarised) on 4 vCPUs (Intel Xeon), summing to 9.0 min.", "r²SCAN single point, 22 runs (spin-polarised): from 41 s (10 atoms, 256 k-points, light settings) to 6.4 min (20 atoms, 120 k-points, light settings) on 16 vCPUs (Intel Xeon), summing to 50 min.", "r²SCAN single point with band energies (10 atoms, 400 k-points, bands at 186 k-points, spin-polarised): 94 s on 16 vCPUs (Intel Xeon).", "Together these used 16 vCPU-hours."]}}